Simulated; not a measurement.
{"series": "Ions by the loss of Cl from InClL (L neutral), in the gas", "what_changes": "the ligand L", "about": "These values are gathered from the members' own records, and the series may have further members that aren't given here. A pair of members is compared in the methods that have both. The methods disagree on it if two put it in opposite orders, each by more than any stated margin, and it's otherwise too close to tell if one is within that margin. Signs are counted likewise. A percentage is null where the mean size is within the margin. Agreement between methods doesn't show that they're right.", "quantities": [{"quantity": "the threshold at 0 K of dissociative attachment, with the electron on what is lost, in eV"}, {"quantity": "the threshold at 0 K of dissociative ionisation, in eV", "methods_and_checks": ["A threshold is the least energy that an electron has to bring for the parts at rest, with no barrier or resonance calculated, and a negative one means that the step gives out energy. Single points in PySCF, in a triple-zeta basis with diffuse functions (quadruple zeta for CCSD(T)), on ωB97X-D3(BJ) structures, with a shared spin–orbit shift and, unless the value is vertical, zero-point energy. A member may never have been made. Each ion has the lowest form that any start reached. Other isomers weren't searched for, and may lie lower. The check that follows covers only the members that are marked as within it. On 16 measured thresholds of dissociative ionisation (of halomethanes, three hydrides and three carbonyls), ωB97M-V is off by a mean of 0.25 eV (2.1%), which passes the limit of 3% that was set beforehand, as do its trends."], "members": [{"member": "e⁻ + InCl(PH3) → In(PH3)⁺ + Cl + 2 e⁻ (L = PH3, phosphine)", "ωB97M-V": 9.7, "PBE0-D3(BJ)": 9.64, "r²SCAN-D4": 9.79, "B2GP-PLYP-D3(BJ)": 9.6, "CCSD(T)": 9.65}, {"member": "e⁻ + InCl(AsH3) → In(AsH3)⁺ + Cl + 2 e⁻ (L = AsH3, arsine)", "ωB97M-V": 9.76, "PBE0-D3(BJ)": 9.7, "r²SCAN-D4": 9.85, "B2GP-PLYP-D3(BJ)": 9.66, "CCSD(T)": 9.7}, {"member": "e⁻ + InCl(NH3) → In(NH3)⁺ + Cl + 2 e⁻ (L = NH3, ammine)", "ωB97M-V": 9.49, "PBE0-D3(BJ)": 9.47, "r²SCAN-D4": 9.61, "B2GP-PLYP-D3(BJ)": 9.43, "CCSD(T)": 9.44}, {"member": "e⁻ + InCl(NMe3) → In(NMe3)⁺ + Cl + 2 e⁻ (L = NMe3, trimethylamine)", "ωB97M-V": 9.37, "PBE0-D3(BJ)": 9.31, "r²SCAN-D4": 9.46, "B2GP-PLYP-D3(BJ)": 9.24, "CCSD(T)": 9.3}, {"member": "e⁻ + InCl(OH2) → In(OH2)⁺ + Cl + 2 e⁻ (L = OH2, aqua)", "ωB97M-V": 9.66, "PBE0-D3(BJ)": 9.67, "r²SCAN-D4": 9.81, "B2GP-PLYP-D3(BJ)": 9.6, "CCSD(T)": 9.61}], "agreement": {"margin": 0.05, "all methods": {"on_each_member's_sign": {"agree": 5, "disagree": 0}, "on_each_pair's_order": {"agree": 7, "disagree": 0, "too_close_to_tell": 3}}, "PBE0-D3(BJ) against ωB97M-V": {"on_each_member's_sign": {"agree": 5, "disagree": 0}, "on_each_pair's_order": {"agree": 8, "disagree": 0, "too_close_to_tell": 2}, "mean_difference": -0.038, "mean_absolute_difference_as_percent_of_the_mean_size": 0.4, "mean_absolute_difference_in_changes_between_members_as_percent_of_their_mean_size": 18.2}, "r²SCAN-D4 against ωB97M-V": {"on_each_member's_sign": {"agree": 5, "disagree": 0}, "on_each_pair's_order": {"agree": 8, "disagree": 0, "too_close_to_tell": 2}, "mean_difference": 0.108, "mean_absolute_difference_as_percent_of_the_mean_size": 1.1, "mean_absolute_difference_in_changes_between_members_as_percent_of_their_mean_size": 15.2}, "B2GP-PLYP-D3(BJ) against ωB97M-V": {"on_each_member's_sign": {"agree": 5, "disagree": 0}, "on_each_pair's_order": {"agree": 9, "disagree": 0, "too_close_to_tell": 1}, "mean_difference": -0.09, "mean_absolute_difference_as_percent_of_the_mean_size": 0.9, "mean_absolute_difference_in_changes_between_members_as_percent_of_their_mean_size": 18.2}, "CCSD(T) against ωB97M-V": {"on_each_member's_sign": {"agree": 5, "disagree": 0}, "on_each_pair's_order": {"agree": 8, "disagree": 0, "too_close_to_tell": 2}, "mean_difference": -0.056, "mean_absolute_difference_as_percent_of_the_mean_size": 0.6, "mean_absolute_difference_in_changes_between_members_as_percent_of_their_mean_size": 5.1}}}, {"quantity": "the threshold at 0 K of dissociative attachment, with the electron on what remains, in eV"}]}